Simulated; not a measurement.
{"formula": "Mg", "space_group": "P6_3/mmc", "property": "surface energy and work function", "of": {"face": "(1 0 -1 1)", "termination": "Mg, with Mg at 0.40 Å beneath it as cut"}, "method": {"name": "r²SCAN on a slab", "program": "dft", "known_error": "In our r²SCAN tests, work functions were 0.2 eV too low on average and up to 0.7 (37 faces of 16 crystals), and five elements' mean surface energies within 21% of measurement; compounds' are untested."}, "notes": ["The surface stress is rough: in our test on one face of a metal, it went from 0.8 to 1.9 N/m with the mesh and the thickness.", "The cut breaks 37.7 Mg–Mg (3.16 to 3.18 Å) bonds per nm², for the two new faces together.", "The slab is bare and stoichiometric. A learned potential (PET-OMat) chose its cut and starting positions, from which r²SCAN relaxed it. A reconstruction may have been missed, and no other thickness was tried."], "structure": {"cell": {"a": 3.18, "c": 5.155}, "sites": [["Mg", "2c", "1/3", "2/3", 0.25]], "relaxed_in": "r²SCAN", "starting_structure": "a measured one from the Crystallography Open Database", "slab": {"atoms": 12, "thickness_A": 14.6, "surface_cell": {"a": 3.18, "b": 6.06, "gamma": 74.8}}}, "values": {"surface_energy_J_per_m2": 0.71, "work_function_eV": 3.82, "tensile_surface_stress_averaged_over_directions_N_per_m": 1.1, "outer_atoms_move_out_from_slab_middle_A": {"Mg": 0.03}}, "measured": ["The measured work function is 3.66 eV (quoted by Dubecký and Dubecký, arXiv:1408.6636, 2014).", "The measured work function is 3.84 eV, on the (0001) face (quoted by Schröder et al., arXiv:cond-mat/0307038, 2003).", "A measured value depends on the face, and on how clean and flat the surface was.", "Measured on Mg (P63/mmc): mean surface energy 0.79 J/m².", "Measured on Mg (P63/mmc): work function 3.66 eV.", "Measured on Mg (P63/mmc): work function 3.6 eV (thermionic or photoelectric).", "Measured on Mg (P63/mmc): work function 3.64 eV (average of many determinations)."], "ground_state": {"method": "r²SCAN", "program": "dft", "energy_above_hull_meV_per_atom": 0, "magnetic_order": "none"}, "run_times": {"this_property": ["The learned potential PET-OMat, first guess at the structure, which DFT may not use (2 atoms): 7 s on 4 vCPUs (Intel Xeon).", "The learned potential PET-OMat, screening and relaxations of candidate slabs, 3 runs (at most 112 atoms): from 15 s (1 face) to 49 s (12 faces) on 16 vCPUs, summing to 80 s.", "r²SCAN relaxation in a fixed cell (6 atoms, 144 k-points, cell with vacuum, 4 steps): 6 s on 4 vCPUs (AMD EPYC).", "r²SCAN relaxation in a fixed cell, 2 runs (12 atoms, cell with vacuum, 4 steps): 7 s (84 k-points) and 14 s (72 k-points) on 16 vCPUs (AMD EPYC).", "r²SCAN single point, 4 runs: from 6 s (2 atoms, 3,757 k-points) to 23 s (2 atoms, 4,131 k-points) on 4 vCPUs (AMD EPYC), summing to 48 s.", "r²SCAN single point, 2 runs (12 atoms, cell with vacuum): 11 s (187 k-points) and 17 s (153 k-points) on 16 vCPUs (AMD EPYC).", "Together these used 38 vCPU-minutes.", "These runs were for 3 cuts of its faces together."]}}